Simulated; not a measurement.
{"step": "SiH2CH2CHCH2* → CH2CHCH2* + SiH2*", "face": "IrSi(011)", "about": "Part of a network of reactions for the thermal atomic layer deposition of IrSi on itself. The slab was cut from the crystal at rev-vdW-DF2's lattice (a = 5.556, b = 3.295, c = 6.265 Å), and is 7.4 Å thick, with its lowest 50% of atoms held and Si outermost. In rev-vdW-DF2 it had the lowest surface energy, by only 1 to 3%, of 38 endings of 9 low-index faces that aren't polar, each in its smallest cell, at chemical potentials midway between those of the film's equilibria with its two neighbouring solids. In rev-vdW-DF2's tests of this slab with Cl, CO and an adatom, a finer k-mesh than the energies' moved an energy of adsorption by up to 0.03 eV (1.6%), and more held layers by 0.07 eV (4.1%), where the percentages are of those energies' mean size.", "method": "Plane-wave PAW DFT in our DFT code. rev-vdW-DF2 made the structures and vibrations, from starts that learned potentials proposed, and r²SCAN+rVV10, optB88-vdW and RPBE are single points on those structures. optB88-vdW is close kin to rev-vdW-DF2, so their agreement shows little, and RPBE has no dispersion, so it binds large fragments too weakly. A star marks what is adsorbed. Each fragment is alone in its cell on a clean face, where a film that grows is crowded and rough. Energies are electronic, with no zero-point energy unless they say so. The slab is Ir48Si48, with its lowest 48 atoms held, in a cell of 1.57 nm² by 25 Å, with a dipole correction. Its k-mesh is 2×2 shifted for structures and 2×2 shifted for energies, which are extrapolated from a Gaussian smearing of 0.2 eV. Each energy had a search for lower electronic states. rev-vdW-DF2's also tested for a magnet, and the other methods have spin only where it found one. Wavenumbers are with the slab held still, so by the reduced mass the stretch of a bond to one of its atoms is too low, by up to about half where that atom is much the lighter. Reactants and products are each at their lowest found, and apart, from runs that aren't among those timed here. Atoms count as bonded within 1.22 times the sum of their covalent radii plus 0.1 Å, and hollows of different stacking aren't told apart.", "search": "The learned potential PET-MAD began 18 scans and 40 guesses with the bonds half made, and refined the lowest, which it also tried at 24 other places. Another learned potential climbed from 32 copies of the lowest tops. DFT tried 3 of the lowest paths, and a lower one may exist. Moves between sites and conformers are taken to be faster than the step. One calculator jumped between all these structures, which is the likely cause of any warning on its trajectory's energy.", "known_errors": ["Against 15 barriers of small molecules on Ru, Rh, Ir and NiAl, derived from measurements (three are those of functionals that match molecular beams, one of them RPBE), the mean absolute error was 0.41 eV (46% of the mean size) in rev-vdW-DF2, 0.50 (55%) in r²SCAN+rVV10, 0.35 (39%) in optB88-vdW and 0.16 (18%) in RPBE. On average rev-vdW-DF2 put the 7 from the gas 0.56 eV (77%) too low, the 5 splittings on the surface 0.29 eV (31%) too low and the 3 recombinations 0.28 eV (22%) too high. In rev-vdW-DF2, 29 differences between them of over 0.2 eV (0.87 on average) were 58% off, and 86% had the right sign. So rev-vdW-DF2 missed our pass mark (0.2 eV and 25%, with differences under 50% off and 85% right in sign). RPBE met it. Trends between faces are barely tested. No measured case had a halogen, a precursor or a large ligand, or was on Mo or a silicide.", "A random 162 steps were searched again on PET-MAD alone, about three times as hard and from another seed. In rev-vdW-DF2 its top was over 0.1 eV lower (about 14% of a typical barrier) in 24, and that much higher in 11. Only 10 of the lower ones were converged saddles that lead to the products, and those were at most 0.5 eV lower.", "As a test of the program alone, VASP made r²SCAN+rVV10 single points on the same structures for 1099 steps of smaller fragments without spin. Its barriers differed from our DFT code's by a mean 0.004 eV (0.6% of their mean size), and by at most 0.03."], "outcome": "The top is a saddle that was converged on DFT's forces, with a negative curvature along its mode. DFT relaxations from its two sides gave the structures before and after it. Those could stop at 0.05 eV/Å, so either may be a shelf and no true minimum.", "top_above_the_reactants_eV": {"rev-vdW-DF2": 0.71, "r²SCAN+rVV10": 0.88, "optB88-vdW": 0.54, "RPBE": 0.47, "range": "0.41 eV, 63% of their mean size (0.34 eV without RPBE)"}, "reaction_energy_eV": {"rev-vdW-DF2": -0.08, "r²SCAN+rVV10": -0.09, "optB88-vdW": -0.14, "RPBE": -0.18, "range": "0.10 eV, 82% of their mean size (0.06 eV without RPBE)", "signs": "agree"}, "rates": {"about": "By transition-state theory, at kT/h over the highest in free energy of the top and the two sides, with no tunnelling, diffusion or count of equivalent paths. Where two fragments meet, a constant is per site, and is to be multiplied by both coverages. The adsorbate's atoms vibrate harmonically on a rigid slab, with imaginary modes and those under 50 cm⁻¹ raised to that, which understates the entropy of what is loosely bound.", "°C": [200, 300, 400], "forward": {"rev-vdW-DF2_zero_point_change_to_the_top_eV": -0.01, "rev-vdW-DF2_prefactor_over_the_top_at_300_°C_per_s": "8.8e+13", "log10_rate_constant_per_s": {"rev-vdW-DF2": [6.4, 7.8, 8.8], "r²SCAN+rVV10": [4.6, 6.4, 7.6], "optB88-vdW": [8.2, 9.3, 10.1], "RPBE": [9.0, 9.9, 10.6], "range": [4.4, 3.5, 3.0], "range_without_RPBE": [3.6, 2.9, 2.5]}}, "backward": {"rev-vdW-DF2_zero_point_change_to_the_top_eV": 0.0, "rev-vdW-DF2_prefactor_over_the_top_at_300_°C_per_s": "1.9e+13", "log10_rate_constant_per_s": {"rev-vdW-DF2": [4.9, 6.4, 7.4], "r²SCAN+rVV10": [2.9, 4.7, 6.0], "optB88-vdW": [6.0, 7.3, 8.2], "RPBE": [6.3, 7.5, 8.4], "range": [3.4, 2.8, 2.4], "range_without_RPBE": [3.1, 2.6, 2.2]}}}, "in_rev-vdW-DF2": {"apart": {"SiH2CH2CHCH2*": "C to 1 Ir; C to 1 Si; Si to 2 Ir; H to 1 Ir", "CH2CHCH2*": "C to 1 Si (×2); C to 1 Ir", "SiH2*": "Si to 2 Ir"}, "along_the_path": {"before": {"eV_against_the_top_on_the_structures_mesh": -0.01, "parting_C6–Si9_Å": 2.06, "bonded": "C to 1 Si; Si to 2 Ir"}, "top": {"eV_against_the_top_on_the_structures_mesh": 0.0, "parting_C6–Si9_Å": 2.24, "bonded": "C to 1 Si; Si to 2 Ir"}, "after": {"eV_against_the_top_on_the_structures_mesh": -0.25, "parting_C6–Si9_Å": 3.6, "bonded": "C to 1 Si; Si to 2 Ir"}}, "at_the_top": {"bonds_to_the_slab_Å": {"C1–Si(s)": [2.01], "Si9–Ir(s)": [2.33, 2.7]}, "own_bonds_Å": {"C1–C4": 1.44, "C4–C6": 1.39, "C6–Si9": 2.24, "Si9–H10": 1.51, "Si9–H11": 1.5}, "bader_charge_e": 0.22, "bader_charges_e": {"C1": -0.51, "C4": -0.01, "C6": -0.29, "Si9": 2.06}, "work_function_eV": {"clean": 4.95, "with_it": 4.43}, "d_band_centre_of_the_bonded_atoms_when_clean_eV": -2.11, "largest_move_of_a_slab_atom_Å": 0.26, "wavenumbers_cm-1": "130i 78 107 132 159 193 289 324 366 456 493 677 698 748 773 847 886 958 968 989 1018 1204 1248 1375 1434 1517 2049 2097 2971 3012 3019 3046 3104", "structure_Å": "C1 0.00 0.00 2.23; H2 -1.09 -0.08 2.31; H3 0.51 -0.91 2.59; C4 0.54 1.25 2.69; H5 -0.04 2.14 2.44; C6 1.84 1.44 3.16; H7 2.30 0.63 3.74; H8 2.15 2.45 3.42; Si9 3.12 0.79 1.44; H10 3.14 -0.61 1.98; H11 4.28 1.57 1.98; Si(s) 0.16 0.07 0.22; Ir(s) 2.16 1.25 -0.63; Ir(s) 4.19 -0.65 -0.58"}}, "run_times": ["a search for a fragment's poses with the learned potential PET-MAD (107 atoms): 618 s on 16 vCPUs (AMD EPYC).", "a search for a step's saddles with the learned potential PET-MAD (107 atoms): 1,622 s on 16 vCPUs (AMD EPYC).", "rev-vdW-DF2 search for a saddle and its ends in our DFT code, with the learned potential PET-MAD choosing the steps, 2 runs (107 atoms): 522 to 2,050 s each on 16 vCPUs (AMD EPYC).", "rev-vdW-DF2 relaxation of a slab in our DFT code (96 atoms): 55 s on 16 vCPUs (AMD EPYC).", "rev-vdW-DF2 single point on a slab in our DFT code, with a search for lower electronic states, 3 runs (96 to 107 atoms): 29 to 385 s each on 16 vCPUs (AMD EPYC, Intel Xeon).", "r²SCAN+rVV10 single point on a slab in our DFT code, with a search for lower electronic states, 2 runs (96 to 107 atoms): 116 to 226 s each on 16 vCPUs (AMD EPYC, Intel Xeon).", "optB88-vdW single point on a slab in our DFT code, with a search for lower electronic states, 2 runs (96 to 107 atoms): 31 to 129 s each on 16 vCPUs (AMD EPYC, Intel Xeon).", "RPBE single point on a slab in our DFT code, with a search for lower electronic states, 2 runs (96 to 107 atoms): 21 to 67 s each on 16 vCPUs (AMD EPYC, Intel Xeon).", "searches for saddles and their ends with a learned potential, and not DFT (107 atoms): 25 s on one shared H100.", "rev-vdW-DF2 force constants of an adsorbate by finite differences in our DFT code, 2 runs (107 atoms): 529 to 749 s each on 16 vCPUs (AMD EPYC)."]}